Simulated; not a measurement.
{"material": "amorphous Al₂Sr₂O₅ on monolayer WS₂", "family": "amorphous insulators on monolayer channels", "design": {"channel": "WS2", "host": "Sr", "guest": "Al", "share": 0.5, "nitrogen": 0}, "what": "one cell of amorphous Al₂Sr₂O₅", "formula": "Al24Sr24O60", "method": "Quenched from the melt with the learned potential PET-MAD, which also gave the vibrations, and relaxed with its cell in r²SCAN (our DFT code). The gap with vibrations is from one snapshot, so its difference from the gap at rest is noisy. A gap is at Γ. It passes over one filled level for every 20 anions, and up to as many empty ones that are spread over fewer than ten atoms. Our DFT code is version 0.2.0, and VASP is version 6.6.1, in our patched build r10. PET-MAD gives forces in two ways, as the gradient of its energy and by a quicker direct prediction, which needn't agree with it. This cell was quenched with the gradient, and the glasses in the method's own check against measurements with the direct forces. The optical permittivity is from r²SCAN in VASP.", "check_against_measurements": {"summary": "This method failed its check, against 20 barriers for holes by photoemission on MoS₂ and WS₂ of one or more layers. A change of insulator was 1.31 eV off (root mean square), where 0.5 was allowed and predicting no change gives 1.28. The values were 1.0 eV off, and the worst, one each of TiO₂ and ZnO, 2.5 eV. Three changes of channel on silica were 0.95 eV off, against 0.57. Six conduction edges by internal photoemission were from 0.4 eV too low to 1.4 eV too high. These figures are from before hydrogen was tethered to the anions in the melt. The channel's gap, which the barrier for electrons subtracts, is unchecked, as are the density, the permittivity and the bonds.", "properties": {}}, "caveats": ["By our own rule, a cell is partly crystallised if its cations' strongest Bragg peak is over half a perfect crystal's. Glassy ones have 0.15 to 0.4 of it, and some lie between.", "The hybrid's gaps of these glasses can miss those of real films by about 2 eV either way. Silica's is 9.9 eV against a measured 8.9 (Afanas'ev and Stesmans, 2000)."], "quench_ps": 13.8, "partly_crystallised": false, "density_g_cm3": 3.701, "optical_permittivity_zz": 2.85, "gap_ev": {"r2scan": 3.53, "hse06": 4.513, "dielectric_dependent_pbe0": 6.152, "dielectric_dependent_pbe0_with_vibrations": 5.835}, "cations": {"Al": {"anions_around": 4.083, "median_bond_angstrom": 1.767}, "Sr": {"anions_around": 5.958, "median_bond_angstrom": 2.556}}, "largest_force_left_ev_angstrom": 0.029, "structure_from_learned_potential": {"lattice_angstrom": [[11.821, 0.0, 0.0], [0.0, 11.821, 0.0], [0.0, 0.0, 11.821]], "sites_fractional": [["Al", 0.4989, 0.7135, 0.1613], ["O", 0.516, 0.663, 0.4346], ["O", 0.3435, 0.289, 0.2311], ["Al", 0.6269, 0.092, 0.727], ["Sr", 0.8641, 0.6908, 0.6458], ["O", 0.5676, 0.1782, 0.0953], ["O", 0.0996, 0.1009, 0.4381], ["Sr", 0.3535, 0.1926, 0.7431], ["O", 0.6776, 0.6226, 0.597], ["O", 0.9309, 0.1984, 0.07], ["O", 0.2401, 0.0644, 0.2287], ["O", 0.0069, 0.187, 0.6452], ["O", 0.3383, 0.1374, 0.4348], ["O", 0.9176, 0.9389, 0.5758], ["Sr", 0.7072, 0.866, 0.2299], ["Al", 0.229, 0.0547, 0.3798], ["Sr", 0.282, 0.8492, 0.2107], ["O", 0.1523, 0.4141, 0.8088], ["Al", 0.6239, 0.7324, 0.5098], ["Al", 0.2959, 0.9116, 0.8471], ["O", 0.9007, 0.3817, 0.2068], ["Al", 0.1835, 0.101, 0.9546], ["Al", 0.8728, 0.2048, 0.9325], ["Sr", 0.1975, 0.5891, 0.0671], ["Sr", 0.0183, 0.0494, 0.1928], ["Sr", 0.7035, 0.7033, 0.9632], ["O", 0.5581, 0.3772, 0.9404], ["Sr", 0.1208, 0.8585, 0.551], ["O", 0.8483, 0.6707, 0.1149], ["O", 0.831, 0.0737, 0.8746], ["O", 0.3555, 0.8297, 0.9595], ["O", 0.176, 0.6818, 0.6549], ["Al", 0.0805, 0.2851, 0.7438], ["Al", 0.7616, 0.9424, 0.8834], ["O", 0.9462, 0.2907, 0.8323], ["Sr", 0.4713, 0.1358, 0.2766], ["O", 0.6885, 0.4626, 0.1201], ["O", 0.3038, 0.4232, 0.9608], ["O", 0.9425, 0.5075, 0.6733], ["Sr", 0.9934, 0.0031, 0.7603], ["Al", 0.4202, 0.7058, 0.9127], ["O", 0.8062, 0.5449, 0.3226], ["Al", 0.1697, 0.7061, 0.7994], ["Al", 0.0057, 0.3134, 0.1349], ["Sr", 0.8339, 0.3399, 0.6461], ["Sr", 0.3783, 0.6503, 0.6122], ["O", 0.3849, 0.4629, 0.7141], ["Al", 0.291, 0.4807, 0.8225], ["O", 0.62, 0.3496, 0.5951], ["O", 0.212, 0.0467, 0.6436], ["Sr", 0.9578, 0.4959, 0.8768], ["Al", 0.5993, 0.2344, 0.9622], ["Al", 0.8715, 0.8669, 0.4509], ["O", 0.0786, 0.401, 0.0376], ["Al", 0.6176, 0.2099, 0.5441], ["O", 0.839, 0.3301, 0.4336], ["O", 0.119, 0.7497, 0.1537], ["O", 0.2564, 0.911, 0.4074], ["O", 0.7472, 0.5181, 0.88], ["O", 0.6364, 0.6767, 0.1983], ["O", 0.4942, 0.8636, 0.1748], ["O", 0.5406, 0.8239, 0.5916], ["O", 0.4846, 0.6428, 0.0278], ["O", 0.5334, 0.7195, 0.8147], ["O", 0.2216, 0.2148, 0.0424], ["O", 0.5644, 0.1485, 0.8503], ["O", 0.0919, 0.2418, 0.2307], ["O", 0.1893, 0.2902, 0.6167], ["O", 0.3038, 0.5546, 0.4535], ["Sr", 0.7364, 0.2686, 0.2151], ["Sr", 0.6505, 0.4767, 0.439], ["O", 0.7298, 0.1479, 0.6325], ["Sr", 0.5043, 0.985, 0.9997], ["Sr", 0.3265, 0.3482, 0.4285], ["Sr", 0.0015, 0.8093, 0.9986], ["O", 0.3108, 0.0472, 0.9035], ["O", 0.643, 0.9482, 0.7791], ["Sr", 0.456, 0.4294, 0.1219], ["Sr", 0.1134, 0.5079, 0.5592], ["O", 0.4809, 0.4542, 0.3288], ["O", 0.1637, 0.8552, 0.8092], ["O", 0.6975, 0.909, 0.0125], ["O", 0.6253, 0.1888, 0.3972], ["O", 0.7461, 0.2811, 0.9679], ["O", 0.8502, 0.8302, 0.8428], ["O", 0.0805, 0.0069, 0.9949], ["Al", 0.6957, 0.4249, 0.978], ["Al", 0.1816, 0.333, 0.9515], ["O", 0.5176, 0.1234, 0.6251], ["O", 0.3791, 0.6516, 0.2287], ["Sr", 0.9883, 0.6651, 0.2868], ["O", 0.1569, 0.2072, 0.8491], ["Al", 0.5395, 0.8457, 0.7353], ["O", 0.3016, 0.6336, 0.849], ["Al", 0.4148, 0.584, 0.359], ["Al", 0.2291, 0.2116, 0.1892], ["Sr", 0.3984, 0.9748, 0.5499], ["Al", 0.9074, 0.4301, 0.3479], ["O", 0.0362, 0.4904, 0.3779], ["O", 0.967, 0.7533, 0.4634], ["O", 0.7317, 0.8103, 0.4429], ["O", 0.403, 0.9027, 0.7456], ["Al", 0.7522, 0.582, 0.1896], ["Sr", 0.5859, 0.489, 0.7416], ["O", 0.0813, 0.6525, 0.903], ["Sr", 0.8838, 0.121, 0.4781], ["Al", 0.1384, 0.1543, 0.573], ["O", 0.8775, 0.958, 0.3288]]}, "structure_after_r2scan": {"lattice_angstrom": [[11.886, -0.407, -0.031], [-0.407, 11.988, 0.263], [-0.031, 0.263, 11.704]], "sites_fractional": [["Al", 0.4953, 0.7096, 0.1662], ["O", 0.5075, 0.6695, 0.436], ["O", 0.3441, 0.2889, 0.2275], ["Al", 0.629, 0.0974, 0.7254], ["Sr", 0.8564, 0.6864, 0.6557], ["O", 0.5776, 0.1725, 0.0953], ["O", 0.1022, 0.0937, 0.4436], ["Sr", 0.3584, 0.1866, 0.7439], ["O", 0.6652, 0.6304, 0.6012], ["O", 0.9263, 0.1955, 0.071], ["O", 0.2319, 0.0634, 0.2303], ["O", 0.0136, 0.1817, 0.6434], ["O", 0.3369, 0.1357, 0.4338], ["O", 0.9153, 0.937, 0.58], ["Sr", 0.7113, 0.8586, 0.2258], ["Al", 0.225, 0.0498, 0.3823], ["Sr", 0.2834, 0.8437, 0.2189], ["O", 0.1576, 0.4124, 0.8008], ["Al", 0.6151, 0.7409, 0.5138], ["Al", 0.2967, 0.9102, 0.8522], ["O", 0.9082, 0.3844, 0.1967], ["Al", 0.1845, 0.097, 0.9532], ["Al", 0.8734, 0.2068, 0.93], ["Sr", 0.1905, 0.5811, 0.0809], ["Sr", 0.0138, 0.0452, 0.1835], ["Sr", 0.6993, 0.704, 0.9597], ["O", 0.566, 0.3736, 0.9396], ["Sr", 0.1154, 0.8609, 0.5659], ["O", 0.8397, 0.6897, 0.1226], ["O", 0.8257, 0.0795, 0.8731], ["O", 0.3546, 0.8244, 0.9636], ["O", 0.1769, 0.6824, 0.6556], ["Al", 0.0907, 0.2803, 0.739], ["Al", 0.7584, 0.9454, 0.8844], ["O", 0.9567, 0.2848, 0.8249], ["Sr", 0.4652, 0.1403, 0.272], ["O", 0.6911, 0.4671, 0.1155], ["O", 0.3068, 0.4209, 0.9621], ["O", 0.9359, 0.5101, 0.6659], ["Sr", 0.9872, 0.0043, 0.7669], ["Al", 0.4177, 0.7072, 0.917], ["O", 0.8061, 0.5342, 0.3175], ["Al", 0.1718, 0.7003, 0.802], ["Al", 0.0061, 0.3087, 0.1342], ["Sr", 0.8423, 0.3341, 0.6334], ["Sr", 0.3772, 0.652, 0.613], ["O", 0.3934, 0.4718, 0.7184], ["Al", 0.2961, 0.482, 0.8232], ["O", 0.6316, 0.3525, 0.5875], ["O", 0.2142, 0.0464, 0.6515], ["Sr", 0.9616, 0.4836, 0.8683], ["Al", 0.6075, 0.235, 0.9606], ["Al", 0.8702, 0.8668, 0.4553], ["O", 0.083, 0.3927, 0.0311], ["Al", 0.6207, 0.2155, 0.537], ["O", 0.8538, 0.3185, 0.4239], ["O", 0.1204, 0.7445, 0.1544], ["O", 0.2504, 0.909, 0.4141], ["O", 0.7552, 0.5298, 0.8766], ["O", 0.6283, 0.6652, 0.2079], ["O", 0.4978, 0.8564, 0.179], ["O", 0.5342, 0.8287, 0.5923], ["O", 0.4812, 0.6421, 0.0327], ["O", 0.5309, 0.7302, 0.8206], ["O", 0.2155, 0.2087, 0.043], ["O", 0.5716, 0.1513, 0.8486], ["O", 0.0914, 0.2398, 0.2323], ["O", 0.1996, 0.286, 0.6132], ["O", 0.2989, 0.5466, 0.4596], ["Sr", 0.7376, 0.2701, 0.2219], ["Sr", 0.6425, 0.4976, 0.4375], ["O", 0.7308, 0.1511, 0.6231], ["Sr", 0.5098, 0.9814, 0.0036], ["Sr", 0.322, 0.3438, 0.4286], ["Sr", 0.0051, 0.7993, 0.9944], ["O", 0.3092, 0.0427, 0.9107], ["O", 0.6431, 0.9553, 0.7778], ["Sr", 0.4612, 0.4345, 0.118], ["Sr", 0.1099, 0.517, 0.5526], ["O", 0.4728, 0.4626, 0.3318], ["O", 0.166, 0.8469, 0.8117], ["O", 0.6925, 0.9044, 0.013], ["O", 0.6182, 0.1986, 0.3897], ["O", 0.7558, 0.2913, 0.9591], ["O", 0.8461, 0.84, 0.8479], ["O", 0.0719, 0.0035, 0.9854], ["Al", 0.7037, 0.4291, 0.9749], ["Al", 0.1836, 0.3282, 0.9494], ["O", 0.5189, 0.1292, 0.6242], ["O", 0.3684, 0.6508, 0.2309], ["Sr", 0.9806, 0.6792, 0.2927], ["O", 0.1664, 0.2061, 0.8458], ["Al", 0.5363, 0.8537, 0.7365], ["O", 0.3009, 0.632, 0.8492], ["Al", 0.4069, 0.5842, 0.3625], ["Al", 0.2256, 0.2102, 0.1905], ["Sr", 0.397, 0.9787, 0.5519], ["Al", 0.9119, 0.4305, 0.3375], ["O", 0.0365, 0.5046, 0.3672], ["O", 0.9585, 0.7549, 0.4733], ["O", 0.7277, 0.8129, 0.4422], ["O", 0.4062, 0.9126, 0.7517], ["Al", 0.7472, 0.5856, 0.1898], ["Sr", 0.5915, 0.4799, 0.7375], ["O", 0.0794, 0.6434, 0.9061], ["Sr", 0.8923, 0.1176, 0.4765], ["Al", 0.1439, 0.1497, 0.5755], ["O", 0.8828, 0.9551, 0.3272]]}, "run_times": ["r²SCAN and HSE06 on the channel in our DFT code, 2 runs (3 to 12 atoms): 22 to 28 s each on 16 vCPUs (AMD EPYC, Intel Xeon).", "melt and quench of the film with PET-MAD, 16 runs (138 atoms): 808 to 5,448 s each on 4 vCPUs (AMD EPYC, Intel Xeon).", "relaxation of the sheet on the film with PET-MAD and D3, 16 runs (174 atoms): 375 to 2,332 s each on 4 vCPUs (AMD EPYC).", "r²SCAN+rVV10 relaxation of the stack in our DFT code, 16 runs (174 atoms): 80 to 173 s each on 16 vCPUs (AMD EPYC).", "melt, quench and vibrations of the glass with PET-MAD, on its energy's gradient, 6 runs (108 atoms): 2,146 to 4,028 s each on 4 vCPUs (AMD EPYC, Intel Xeon).", "r²SCAN relaxation of the glass in our DFT code, 6 runs (108 atoms): 80 to 471 s each on 16 vCPUs (AMD EPYC, Intel Xeon).", "levels of the glass in our DFT code, once with HSE06 and twice with dielectric-dependent PBE0, 6 runs (108 atoms): 180 to 767 s each on 16 vCPUs (AMD EPYC, Intel Xeon)."]}